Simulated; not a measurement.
{"formula": "ZrFe2Zn20", "space_group": "Fd-3m", "property": "magnetocrystalline anisotropy and orbital moments", "method": {"name": "r²SCAN with spin–orbit coupling, by second variation with a local stand-in for r²SCAN's exchange–correlation kernel in the spins' response", "program": "dft", "known_error": "We haven't tested its orbital moments against measurements."}, "notes": ["Orbital moments are means over a site's atoms, within atomic spheres, in second variation, and positive where parallel to the atom's spin.", "The finest k-mesh has 64 points, with 344 empty bands and a smearing of 0.1 eV.", "An element's sites are numbered as they come in the structure.", "The remaining notes are on the crystal's structure and ground state.", "r²SCAN can give a metal moments that are too large, or that the real one lacks, and can choose the wrong order."], "caution": "The crystal's structure or ground state is in some doubt; see the notes after the results.", "values": {"anisotropy_constant_MJ_per_m3": null, "spin_magnetisation_T": 0.09, "orbital_moments_μB": {"spins along a": {"Zr": -0.006, "Fe": 0.042}}}, "structure": {"origin_choice": 2, "cell": {"a": 13.786}, "sites": [["Zr", "8a", 0.125, 0.125, 0.125], ["Fe", "16d", 0.5, 0.5, 0.5], ["Zn", "16c", 0, 0, 0], ["Zn", "48f", 0.4888, 0.125, 0.125], ["Zn", "96g", 0.0596, 0.0596, 0.3245]], "relaxed_in": "r²SCAN", "starting_structure": "a calculated one from the Materials Project"}, "ground_state": {"method": "r²SCAN", "program": "dft", "energy_above_hull_meV_per_atom": 0, "magnetic_order": "ferromagnetic", "kind_of_order_is_decided_in_this_method": false}, "notes_on_the_results": {"notes": ["Spin–orbit coupling is added to the collinear state by second variation. In r²SCAN the spin moments within atomic spheres are Zr −0.24, Fe 1.94, Zn2 −0.04 μB.", "The crystal and its order are cubic, so to second order in the coupling no direction is favoured. The fourth-order constant that is left isn't calculated. In a metal it is usually some hundredths of a MJ/m³, but can be much more where an atom has a large orbital moment.", "The remaining notes are on the crystal's structure and ground state.", "The magnetic order is undecided, since the lowest states are too close to rank with confidence."]}, "run_times": {"this_property": ["r²SCAN single point with force-theorem magnetic anisotropy (46 atoms, 4×4×4 k-mesh, spin-polarised): 3.4 min on 16 vCPUs (AMD EPYC)."]}}